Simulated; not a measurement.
{"formula": "Mn3O2F4", "space_group": "C2", "property": "Bader charges", "method": {"name": "r²SCAN+U (U = 1.7 eV on Mn), with Bader's analysis of the density", "program": "our DFT code", "known_error": "In our tests on over 100 crystals, our DFT code's and VASP's mean charges of an element differed by 0.01 e in the median, and by about 0.3 e at most, in perchlorates, where our DFT code's match a calculation with all the electrons."}, "notes": ["Sites are numbered by element in the order of the structure's list, and are given only where an element's atoms differ by 0.05 e or more.", "A Bader charge is not an oxidation state: in a salt it's usually smaller, and in an alloy it also counts how the atoms share the space.", "Our own script averages the atoms' charges, and gives any maximum of the density on a bond between two like atoms of a non-metal or metalloid to those atoms.", "Electrons between the atoms, as in an electride, count as an atom's unless the density has a maximum there.", "The remaining notes are on the crystal's structure and ground state.", "r²SCAN+U can choose the wrong magnetic order, or give one to a crystal that really has none."], "caution": "The crystal's structure or ground state is in some doubt; see the notes after the results.", "values": {"mean_charges_e": {"Mn": 1.83, "O": -1.16, "F": -0.79}, "charges_of_unlike_sites_e": {"Mn1": 1.85, "Mn2": 1.7, "Mn3": 1.85, "Mn4": 1.87}, "mean_basin_volumes_Å3": {"Mn": 8.7, "O": 13.7, "F": 13.1}}, "structure": {"cell": {"a": 9.429, "b": 6.369, "c": 7.71, "beta": 114.12}, "sites": [["Mn", "2a", 0, 0, 0], ["Mn", "2b", 0, 0.0083, 0.5], ["Mn", "4c", 0.1557, 0.5004, 0.1572], ["Mn", "4c", 0.1716, 0.4689, 0.6714], ["O", "2a", 0, 0.3035, 0], ["O", "2a", 0, 0.6966, 0], ["O", "4c", 0.1803, 0.1803, 0.6782], ["F", "4c", 0.0625, 0.4808, 0.3778], ["F", "4c", 0.1016, 0.9883, 0.2993], ["F", "4c", 0.1763, 0.7809, 0.6754], ["F", "4c", 0.2285, 0.9917, 0.0392]], "relaxed_in": "r²SCAN+U (U = 1.7 eV on Mn)", "starting_structure": "a calculated one from the Materials Project"}, "ground_state": {"method": "r²SCAN+U", "program": "our DFT code", "energy_above_hull_meV_per_atom": 49, "magnetic_order": "ferromagnetic", "kind_of_order_is_decided_in_this_method": false}, "notes_on_the_results": {"notes": ["The remaining notes are on the crystal's structure and ground state.", "Another structure of this formula, one from the Materials Project in space group P4_2/mnm, lies 19 meV per atom below the crystal.", "The crystal comes out as a metal with its U, which suits insulators: a U favours moments, and an order of charges or orbitals that would open a gap can be missed."]}, "run_times": {"this_property": ["Our DFT code, r²SCAN+U single point with Bader charges (18 atoms, 432 k-points, spin-polarised): 4.8 min on 16 vCPUs (Intel Xeon)."]}}